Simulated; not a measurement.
{"formula": "Ac2Au3Al4Sn", "space_group": "P-4m2", "property": "plasma frequency and Fermi velocity", "method": {"name": "r²SCAN", "program": "The DFT code and BoltzTraP2 26.3.1", "known_error": "In our tests on 28 metals, its plasma frequencies missed the measured ones by 13% in the median and were mostly too high, most of all in the magnets Fe and FeSn, at 1.7 and 2.6 times the measured."}, "notes": ["BoltzTraP2 interpolated the bands from 594 irreducible k-points. The sums over the Fermi surface are at 300 K, without spin–orbit coupling. The plasma frequency is Drude's, unscreened. All electrons are taken to have one mean free path λ, which isn't calculated. Correlations that make electrons heavier are left out."], "structure": {"cell": {"a": 4.552, "c": 10.817}, "sites": [["Ac", "2g", 0, 0.5, 0.2559], ["Au", "1a", 0, 0, 0], ["Au", "2g", 0, 0.5, 0.6226], ["Al", "1c", 0.5, 0.5, 0.5], ["Al", "1d", 0, 0, 0.5], ["Al", "2g", 0, 0.5, 0.8577], ["Sn", "1b", 0.5, 0.5, 0]], "relaxed_in": "r²SCAN", "starting_structure": "a calculated one from the Alexandria database"}, "values": {"plasma_frequency_eV": 4.33, "rms_fermi_velocity_1e5_m_per_s": 6.85, "resistivity_times_mean_free_path_1e-16_ohm_m2": 18.7, "lowest_plasma_frequency_eV": 2.8, "highest_plasma_frequency_eV": 4.91, "resistivity_times_mean_free_path_along_best_axis_1e-16_ohm_m2": 14.7, "resistivity_times_mean_free_path_along_worst_axis_1e-16_ohm_m2": 41.1}, "ground_state": {"method": "r²SCAN", "program": "dft", "energy_above_hull_meV_per_atom": 3, "magnetic_order": "none"}, "notes_on_the_results": {"notes": ["The plasma frequency is 4.91 eV in the ab plane and 2.80 along c, with a root mean square of 4.33. On their own k-mesh, these sums have 0.34 states per eV and atom at the Fermi level.", "The resistivity times λ is 14.7 × 10⁻¹⁶ Ω m² in the ab plane and 41.1 along c, with a harmonic mean of 18.7."]}, "run_times": {"this_property": ["r²SCAN single point with band energies (10 atoms, 196 k-points, bands at 40 k-points): 66 s on 4 vCPUs (Intel Xeon).", "r²SCAN single point with band energies, 6 runs (10 atoms, 196 k-points): from 22 s (bands at 105 k-points) to 66 s (bands at 320 k-points) on 16 vCPUs, summing to 4.7 min.", "BoltzTraP2, band interpolation and Boltzmann transport, 4 runs (10 atoms, 5 bands): from 6 s (40 irreducible k-points) to 8 s (594 irreducible k-points) on 4 vCPUs (AMD EPYC), summing to 26 s.", "Together these used 81 vCPU-minutes."]}}